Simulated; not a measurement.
{"formula": "Rh4Pt4Sn", "space_group": "I4/mmm", "property": "plasma frequency and Fermi velocity", "method": {"name": "r²SCAN", "program": "The DFT code and BoltzTraP2 26.3.1", "known_error": "In our tests on 28 metals, its plasma frequencies missed the measured ones by 13% in the median and were mostly too high, most of all in the magnets Fe and FeSn, at 1.7 and 2.6 times the measured."}, "notes": ["BoltzTraP2 interpolated the bands from 2418 irreducible k-points. The sums over the Fermi surface are at 300 K, without spin–orbit coupling. The plasma frequency is Drude's, unscreened. All electrons are taken to have one mean free path λ, which isn't calculated. Correlations that make electrons heavier are left out."], "values": {"plasma_frequency_eV": 5.51, "rms_fermi_velocity_1e5_m_per_s": 4.11, "resistivity_times_mean_free_path_1e-16_ohm_m2": 7.12, "lowest_plasma_frequency_eV": 5.41, "highest_plasma_frequency_eV": 5.7, "resistivity_times_mean_free_path_along_best_axis_1e-16_ohm_m2": 6.96, "resistivity_times_mean_free_path_along_worst_axis_1e-16_ohm_m2": 7.21}, "structure": {"cell": {"a": 8.331, "c": 3.888}, "sites": [["Rh", "8h", 0.3342, 0.3342, 0], ["Pt", "8i", 0.3308, 0, 0], ["Sn", "2a", 0, 0, 0]], "relaxed_in": "r²SCAN", "starting_structure": "a calculated one from the Alexandria database"}, "ground_state": {"method": "r²SCAN", "program": "dft", "energy_above_hull_meV_per_atom": 38, "magnetic_order": "none"}, "notes_on_the_results": {"notes": ["The plasma frequency is 5.41 eV in the ab plane and 5.70 along c, with a root mean square of 5.51. On their own k-mesh, these sums have 1.03 states per eV and atom at the Fermi level.", "The resistivity times λ is 7.21 × 10⁻¹⁶ Ω m² in the ab plane and 6.96 along c, with a harmonic mean of 7.12."]}, "run_times": {"this_property": ["r²SCAN single point with band energies (9 atoms, 320 k-points, bands at 78 k-points): 14 s on 4 vCPUs (AMD EPYC).", "r²SCAN single point with band energies, 10 runs (9 atoms, 320 k-points): from 8 s (bands at 159 k-points) to 22 s (bands at 997 k-points) on 16 vCPUs (AMD EPYC), summing to 2.4 min.", "BoltzTraP2, band interpolation and Boltzmann transport, 5 runs (9 atoms): from 6 s (10 bands, 159 irreducible k-points) to 55 s (10 bands, 2,418 irreducible k-points) on 4 vCPUs (AMD EPYC), summing to 92 s.", "Together these used 46 vCPU-minutes."]}}